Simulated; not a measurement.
{"formula": "Fe2CrTi3(PO4)6", "space_group": "P1", "property": "relaxed structure and formation energy", "method": {"name": "r²SCAN+U (U = 2.5 eV on Fe, 1 eV on Cr and 1.4 eV on Ti)", "program": "dft", "known_error": "On oxides and halides with a U in our tests, it missed measured formation enthalpies by 0.03 eV per atom and volumes by 1% on average. Its competing phases and elements may have used any of our builds. Put on one zero, their energies agreed within 0.13 meV per atom in nine of ten, but about one magnetic run in fifty ended in another state."}, "notes": ["A learned potential took the relaxation's first steps, and DFT finished it. No distortion of lower symmetry was looked for, except any that an order of spins or orbitals brings, so the crystal may be unstable against one.", "The hull is built from a list of measured and predicted phases of these elements, in the same method. Most of those were relaxed by a learned potential and then loosely by DFT, which in a few left the potential's cell as it was.", "The energies of the metals with a U, and of O₂, F₂ and Cl₂, each have a shift that is fitted to measured formation enthalpies.", "A label such as Fe1 counts that element's sites, in the structure's order.", "The formation energy is relative to Fe's fitted energy, Cr's fitted energy, Ti's fitted energy, black P (measured enthalpies usually start from red P or else from white P, which lies higher) and O₂'s fitted energy.", "Our list of phases has no other structure of this formula, so none was compared.", "The relaxed crystal is itself among the listed phases, one from the Materials Project.", "In our tests on oxides, the gap in r²SCAN with a U missed measured ones by 0.5 eV on average, and was about as often too wide as too narrow.", "r²SCAN+U can choose the wrong magnetic order, or give one to a crystal that really has none.", "With a U, an order of the d orbitals can distort a crystal far more than it really does."], "caution": "Some of these results are doubtful; see the notes after them.", "structure": {"cell": {"a": 8.428, "b": 8.503, "c": 8.503, "alpha": 60.65, "beta": 60.88, "gamma": 60.9}, "sites": [["Fe", "1a", 0, 0, 0], ["Fe", "1a", 0.4968, 0.4983, 0.4992], ["Cr", "1a", 0.639, 0.6397, 0.64], ["Ti", "1a", 0.1444, 0.1458, 0.1462], ["Ti", "1a", 0.3585, 0.3583, 0.3572], ["Ti", "1a", 0.8554, 0.8542, 0.8538], ["P", "1a", 0.0376, 0.4564, 0.7521], ["P", "1a", 0.2523, 0.9543, 0.5466], ["P", "1a", 0.4543, 0.7526, 0.0346], ["P", "1a", 0.5479, 0.2516, 0.9554], ["P", "1a", 0.7521, 0.0359, 0.4549], ["P", "1a", 0.9526, 0.5455, 0.2528], ["O", "1a", 0.0049, 0.3827, 0.1853], ["O", "1a", 0.0605, 0.2615, 0.9148], ["O", "1a", 0.0888, 0.9327, 0.7415], ["O", "1a", 0.1083, 0.5122, 0.316], ["O", "1a", 0.1838, 0.0055, 0.3839], ["O", "1a", 0.2344, 0.4503, 0.593], ["O", "1a", 0.2564, 0.9138, 0.0589], ["O", "1a", 0.3135, 0.1108, 0.5128], ["O", "1a", 0.3854, 0.1817, 0.0067], ["O", "1a", 0.4106, 0.7594, 0.5555], ["O", "1a", 0.4498, 0.5923, 0.2282], ["O", "1a", 0.4885, 0.6949, 0.8766], ["O", "1a", 0.5137, 0.3123, 0.1116], ["O", "1a", 0.5535, 0.4116, 0.7617], ["O", "1a", 0.5932, 0.2305, 0.4472], ["O", "1a", 0.6129, 0.8266, 0.9857], ["O", "1a", 0.6943, 0.8776, 0.4881], ["O", "1a", 0.7444, 0.0887, 0.935], ["O", "1a", 0.7559, 0.5526, 0.4115], ["O", "1a", 0.8243, 0.9867, 0.6143], ["O", "1a", 0.8804, 0.4901, 0.6915], ["O", "1a", 0.9142, 0.0617, 0.2588], ["O", "1a", 0.9334, 0.7391, 0.0884], ["O", "1a", 0.9881, 0.6153, 0.8235]], "relaxed_in": "r²SCAN+U (U = 2.5 eV on Fe, 1 eV on Cr and 1.4 eV on Ti)", "before_relaxation": {"source": "a calculated one from the Materials Project", "space_group": "R3", "cell": {"a": 8.667, "c": 20.776}, "sites": [["Fe", "3a", 0, 0, 0], ["Fe", "3a", 0, 0, 0.4989], ["Cr", "3a", 0, 0, 0.6398], ["Ti", "3a", 0, 0, 0.1435], ["Ti", "3a", 0, 0, 0.3558], ["Ti", "3a", 0, 0, 0.8552], ["P", "9b", 0.0008, 0.2913, 0.748], ["P", "9b", 0.001, 0.7069, 0.2496], ["O", "9b", 0.0001, 0.1954, 0.6874], ["O", "9b", 0.0043, 0.81, 0.3103], ["O", "9b", 0.005, 0.1916, 0.8097], ["O", "9b", 0.0199, 0.8342, 0.9229], ["O", "9b", 0.0211, 0.1873, 0.4229], ["O", "9b", 0.1442, 0.6717, 0.8556], ["O", "9b", 0.1675, 0.4826, 0.7434], ["O", "9b", 0.1672, 0.6866, 0.2414]]}}, "values": {"formation_energy_eV_per_atom": -2.619, "energy_above_hull_meV_per_atom": 4, "band_gap_eV": 0.68, "gap_is_direct": true, "least_direct_gap_eV": 0.68, "density_g_per_cm3": 3.32, "volume_Å3_per_atom": 12.19, "magnetic_order": "ferrimagnetic", "kind_of_order_is_decided_in_this_method": false, "net_moment_μB_per_formula_unit": 4.0, "dimensions_of_bonding": 3, "is_polar": true, "nearest_neighbours_Å": {"P–O": 1.5, "Ti–O": 1.86, "Cr–O": 1.93, "Fe–O": 2.13}, "neighbours": {"Fe1 and Fe2": "6 O at 2.13 to 2.23 Å", "Cr": "6 O at 1.93 to 2.03 Å [CrO₆ octahedron, angles 80 to 97°]", "Ti1 and Ti3": "6 O at 1.86 to 2.07 Å [TiO₆ octahedron, uneven bonds, angles 78 to 98°]", "Ti2": "6 O at 1.97 to 2.10 Å [TiO₆ octahedron, angles 81 to 100°]", "P1, P2, P3, P4, P5 and P6": "4 O at 1.50 to 1.56 Å", "O1, O4, O5, O8, O9, O13, O16, O20 and O24": "1 P at 1.51 to 1.54 Å and 1 Ti at 1.86 to 1.97 Å (P–O–Ti 151 to 157°)", "O2, O3, O6, O7, O11, O15, O18, O22 and O23": "1 P at 1.54 to 1.56 Å, 1 Ti at 2.01 to 2.10 Å and 1 Fe at 2.13 to 2.23 Å", "O10, O14 and O19": "1 P at 1.53 to 1.54 Å, 1 Cr at 2.00 to 2.03 Å and 1 Fe at 2.14 to 2.20 Å", "O12, O17 and O21": "1 P at 1.50 Å and 1 Cr at 1.93 to 1.94 Å (P–O–Cr 153 to 154°)"}, "shortest_distances_of_other_pairs_Å": {"Fe–Ti": 2.89, "Fe–Cr": 2.92}, "lowest_mixture_of_other_formulas": [{"formula": "FeTi4(PO4)6", "space_group": "R-3", "share_of_atoms": 0.486, "formation_energy_eV_per_atom": -2.76, "structure_is_from": "the Materials Project"}, {"formula": "Fe3(PO4)2", "space_group": "P2_1/c", "share_of_atoms": 0.181, "formation_energy_eV_per_atom": -2.156, "structure_is_from": "the Materials Project"}, {"formula": "CrPO4", "space_group": "Imma", "share_of_atoms": 0.167, "formation_energy_eV_per_atom": -2.47, "structure_is_from": "the Materials Project"}, {"formula": "TiPO4", "space_group": "Cmcm", "share_of_atoms": 0.167, "formation_energy_eV_per_atom": -2.883, "structure_is_from": "the Materials Project"}], "energy_above_that_mixture_meV_per_atom": 4}, "notes_on_the_results": {"notes": ["The crystal's structure is within 0.1 Å of space group R3.", "The crystal's relaxation began in space group R3 with 36 atoms in the primitive cell, and didn't keep that symmetry.", "Through its 6 O, Fe1 shares faces with 2 Ti, and corners with 6 P. Through its 6 O, Fe2 shares faces with 1 Cr and 1 Ti, and corners with 6 P. Through its 6 O, Cr shares a face with 1 Fe, and corners with 6 P. Through its 6 O, each Ti shares a face with 1 Fe, and corners with 6 P. Through its 4 O, each P shares corners with 2 Fe, 1 Cr and 3 Ti.", "The magnetic order is undecided, since the lowest states are too close to rank with confidence.", "Occupations of the d shells' natural orbitals, out of 1 for each spin, with U = 1 eV on Cr and 2.5 eV on Fe and 1.4 eV on Ti: Fe1, majority 1.00 × 2, 0.99 × 3 and minority 0.98, 0.09, 0.07, 0.02 × 2; Fe2, majority 1.00 × 2, 0.99 × 3 and minority 0.99, 0.09, 0.06, 0.04, 0.02; Cr, majority 0.98, 0.97 × 2, 0.27 × 2 and minority 0.22 × 2, 0.09 × 2, 0.07; Ti1, majority 0.27, 0.26, 0.20, 0.17 × 2 and minority 0.27, 0.26, 0.17 × 2, 0.13. Other sites are left out.", "The electrons with a U may settle in several states, and this is the lowest that a search found in this cell. The orbitals with a U have less symmetry than the starting structure, and the atoms were free to follow.", "The band gap is direct, at the zone-boundary point k = (0.5, 0.5, 0.5). Both edges of the gap belong to the minority spin. Here k is in the reciprocal axes of the conventional cell."]}, "run_times": {"relaxation_and_ground_state": ["The learned potential PET-OMat, first guess at the structure, which DFT may not use (36 atoms): 15 s on 4 vCPUs (AMD EPYC).", "r²SCAN+U single point (36 atoms, 3×3×3 k-mesh, spin-polarised): 36 s on 16 vCPUs (AMD EPYC).", "r²SCAN+U search for the lowest filling of the orbitals, 3 runs (36 atoms, spin-polarised, light settings): from 4.7 min to 24 min (both of those: 8 k-points) on 4 vCPUs (AMD EPYC), summing to 48 min.", "r²SCAN+U single point, 77 runs: from 27 s (36 atoms, 3×3×3 k-mesh, spin-polarised, light settings) to 9.7 min (72 atoms, 72 k-points, spin-polarised) on 16 vCPUs, summing to 3.9 h.", "r²SCAN+U relaxation, 10 runs (spin-polarised): from 5.3 min (72 atoms, 24 k-points, 7 steps) to 18 min (36 atoms, 48 k-points, 18 steps) on 16 vCPUs (AMD EPYC), summing to 83 min.", "r²SCAN+U single point with band energies, 2 runs (36 atoms, 144 k-points, spin-polarised): 2.5 min (bands at 38 k-points) and 2.8 min (bands at 228 k-points) on 16 vCPUs (AMD EPYC).", "Together these used 89 vCPU-hours."]}}